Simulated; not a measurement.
{"formula": "Tb3Fe5O12", "space_group": "Ia-3d", "property": "orbital make-up of the electronic states", "method": {"name": "r²SCAN+U (U = 2.5 eV on Fe), with Löwdin's projections of the states", "program": "our DFT code", "known_error": "In our tests on eleven compounds of Cr to Ni, VASP's U, which acts on other orbitals than our DFT code's, gave the d states 1 to 9 points more of the valence edge, in one made the lowest empty state another band's, and moved the d states' centre up by up to 0.4 eV and the anion's p down by up to 0.6 in the five where those were compared, while another choice of orbitals often changes a share by 10 to 60% of itself."}, "notes": ["Our DFT code projects the states on free atoms' orbitals, made orthogonal by Löwdin's method, and our own script averages over energy, so counts and shares are approximate.", "A shell's centre is the mean energy of the middle 80% of its filled states, over all its element's atoms, and its marks are the means around their 10% and 90% points. Its count includes its share of the bonds, so a formally empty shell has one too.", "What a shell has below the lowest energy that is counted, as in the 2s bands of N, O and F, is left out, so its count can be short.", "Energies are from the valence-band top, and states are counted down to −12 eV. A shell may have gaps between its marks, so its centre is a mean and needn't be a level. Weight in a distant band can pull a mark far out, and the centre too.", "The U lowers the filled states of the shell that it acts on and raises the empty ones, so these figures depend on its size.", "The shares of the highest filled and the lowest empty state are means over any states that are degenerate with them. Those within 0.3 eV can differ, since a flatter band nearby can outweigh that state.", "The rest of the states lies in shells that aren't named, such as most elements' outer s, or in no orbital, as between the atoms. Most metals' empty p shells aren't projected on, so their neighbours' counts and shares take in part of that weight.", "The d shell of Tb is wide enough to take in part of the neighbours' states, so its weight in the filled states can be too high.", "The remaining notes are on the crystal's structure and ground state.", "Tb is calculated as trivalent, with its 4f electrons held in the core, so their moment and levels are left out. Its PAW file is pslibrary's, regenerated with an added f projector that was set by agreement with VASP.", "Tb's filled 4f level can really lie above the anions' bands, and narrow the gap greatly.", "In our tests on oxides, the gap in r²SCAN with a U missed measured ones by 0.5 eV on average, and was about as often too wide as too narrow.", "r²SCAN+U can choose the wrong magnetic order, or give one to a crystal that really has none."], "values": {"filled_shells": {"Tb 5d": {"electrons_per_atom": 1.2, "centre_eV": -3.26, "lower_mark_eV": -5.6, "upper_mark_eV": -1.4}, "Fe 3d": {"electrons_per_atom": 5.7, "centre_eV": -5.32, "lower_mark_eV": -6.6, "upper_mark_eV": -1.4}, "O 2p": {"electrons_per_atom": 5.1, "centre_eV": -2.65, "lower_mark_eV": -5.3, "upper_mark_eV": -0.8}}, "shares_within_0.3_eV_of_the_valence_band_top_percent": {"O 2p": 77, "Fe 3d": 19, "Tb 5d": 1, "the rest": 3}, "shares_within_0.3_eV_of_the_conduction_band_bottom_percent": {"Fe 3d": 66, "Tb 5d": 25, "O 2p": 5, "the rest": 3}, "shares_of_the_highest_filled_state_percent": {"O 2p": 82, "Fe 3d": 17, "the rest": 2}, "shares_of_the_lowest_empty_state_percent": {"Fe 3d": 65, "Tb 5d": 29, "O 2p": 3, "the rest": 3}, "other_spins_edge_below_the_valence_band_top_eV": 0.12, "other_spins_edge_above_the_conduction_band_bottom_eV": 0.64, "top_and_bottom_have_opposite_spins": true}, "structure": {"cell": {"a": 12.414}, "sites": [["Tb", "24c", 0.125, 0, 0.25], ["Fe", "16a", 0, 0, 0], ["Fe", "24d", 0.375, 0, 0.25], ["O", "96h", 0.0272, 0.0567, 0.6505]], "relaxed_in": "r²SCAN+U (U = 2.5 eV on Fe)", "starting_structure": "a measured one from the Crystallography Open Database"}, "ground_state": {"method": "r²SCAN+U", "program": "our DFT code", "energy_above_hull_meV_per_atom": 0, "magnetic_order_without_4f_moments": "ferrimagnetic"}, "run_times": {"this_property": ["Our DFT code, r²SCAN+U single point with density of states (80 atoms, 3×3×3 k-mesh, 7×7×7 k-mesh for the density of states, spin-polarised): 12 min on 16 vCPUs (Intel Xeon)."]}}